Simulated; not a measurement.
{"fragment": "Rh(acac)(CO)2", "formula": "RhC7H7O4", "covered_by": "acac*, 2 in the cell, or 1.3 a nm²", "abbreviations": {"acac": "acetylacetonate, C5H7O2"}, "face": "Rh(111)", "about": "Part of a network of reactions for the thermal atomic layer deposition of Rh on itself. The slab was cut from the crystal at rev-vdW-DF2's lattice (a = 3.811 Å), and is 6.6 Å thick, with its lowest 50% of atoms held. In rev-vdW-DF2's tests of this slab with Cl, CO and an adatom, a finer k-mesh than the energies' moved an energy of adsorption by up to 0.01 eV (0.6%), a wider cell (where the site was the same) by 0.04 eV (2.1%), and more held layers by 0.06 eV (3.0%), where the percentages are of those energies' mean size. The clean slab has no moment in rev-vdW-DF2, but r²SCAN+rVV10 has a magnetic state that is 3 meV an atom lower, which isn't used.", "method": "Plane-wave PAW DFT in our DFT code. rev-vdW-DF2 made the structures and vibrations, from starts that learned potentials proposed, and r²SCAN+rVV10, optB88-vdW and RPBE are single points on those structures. optB88-vdW is close kin to rev-vdW-DF2, so their agreement shows little. RPBE has no dispersion, so it binds large fragments too weakly, to the slab and to each other. A star marks what is adsorbed. Energies are electronic, with no zero-point energy unless they say so. PET-MAD ran with D3 dispersion. The slab is Rh100, with its lowest 50 atoms held, in a cell of 1.57 nm² by 25 Å, with a dipole correction. Its k-mesh is 2×2 shifted for structures and 3×3 for energies, which are extrapolated from a Gaussian smearing of 0.2 eV. Each energy had a search for lower electronic states. rev-vdW-DF2's also tested for a magnet, and the other methods have spin only where it found one. In a bond or a structure the slab's atoms are marked (s) and the layer's (l), and z is from the slab's highest atom under the layer alone. Atoms count as bonded within 1.22 times the sum of their covalent radii plus 0.1 Å, and hollows of different stacking aren't told apart. Wavenumbers are with the slab held still, so by the reduced mass the stretch of a bond to one of its atoms is too low, by up to about half where that atom is much the lighter. The layer is held still too, so the stretch of a heavy atom's bond to one of its light atoms can be several times too low. The layer's copies are spectators, and whatever the equation names is added to them. Every structure has that same count, which stay whole on the slab but are arranged anew, and its energy is taken against the layer alone, as its own search arranged it, which needn't be the lowest way. What is added can squeeze the spectators into the rest of a small cell, which can cost more than on a wide face at this coverage. Only a metal atom that is added, bare or in a complex, may bond to spectators, and not if one of its ligands is their like. Any other bond to one counts as another species, and so as another step. Whether such a layer would form, or last at a process's temperature, isn't tested here.", "the_layer_alone_in_rev-vdW-DF2": {"copies_by_their_bonds": {"C to 1 Rh (×3); O to 1 Rh; O to 2 Rh": 2}}, "known_errors": ["Against 9 binding energies of H, O and small molecules on Ru, Rh and Ir, derived from measurements, the mean absolute error was 0.33 eV (29% of the mean size) in rev-vdW-DF2, 0.49 (43%) in r²SCAN+rVV10, 0.33 (29%) in optB88-vdW and 0.29 (25%) in RPBE. In rev-vdW-DF2, all of them were too strong. RPBE's error is mostly that of NH₃ and two alkanes, which it binds too weakly or not at all. In rev-vdW-DF2, 7 differences between them of over 0.2 eV (0.61 on average) were 25% off, and 100% had the right sign. So rev-vdW-DF2 missed our pass mark (0.2 eV and 25%, with differences under 50% off and 85% right in sign). Trends between faces are barely tested. No measured case had a halogen, a precursor or a large ligand, or was on Mo or a compound.", "In all 26 whole reactions that were checked against tabulated enthalpies (of metal halides, carbonyls and RuO₄), all four methods put the way from the gaseous precursor to the film too far uphill, by a mean 1.6 to 1.9 eV a molecule (47% to 57% of the mean size). Their spread doesn't show this error, and how it's shared among the steps is unknown.", "That check is of clean faces. Among spectators only two values were checked, water's binding among O on Ru and CO's barrier to burning among O on Rh (with 0.44 of a layer, against the measured 0.5), and the mean absolute error was 0.18 eV (20% of the mean size) in rev-vdW-DF2, 0.33 (37%) in r²SCAN+rVV10, 0.18 (21%) in optB88-vdW and 0.27 (30%) in RPBE. These are too few for a pass.", "A lower arrangement may exist. A fragment that is no step's reactant has seldom had such a start.", "Of 161 random states and tops on covered faces, a search twice as long from another seed found one lower by over 0.1 eV for 29 (18%), by 1.12 eV at most, and only a higher one for 25. It found one for 1 of the 2 that had none.", "In 14 random cases with no spin in the narrower cells, VASP's r²SCAN+rVV10 gave the saddles' heights over their two ends within 0.008 eV of this program's on average (1.0% of their mean size), and 0.04 eV at worst."], "search": "The learned potential PET-MAD relaxed 56 starts, and then 48 changes to the lowest. The starts brought the free molecule down onto the layer or into a hole in it, or took its poses from the clean face, so a lower form may lie behind a barrier. Another learned potential relaxed the lowest again. DFT relaxed 5 of the proposed structures. The given state is from one that was taken from the path of a step.", "reaction": "Rh(acac)(CO)2(g) → Rh(acac)(CO)2*", "its_energy_eV": {"covered": {"rev-vdW-DF2": -3.21, "r²SCAN+rVV10": -3.89, "optB88-vdW": -3.3, "RPBE": -0.22, "range": "3.67 eV, 138% of their mean size (0.68 eV without RPBE)", "signs": "agree"}, "clean": {"rev-vdW-DF2": -3.27, "r²SCAN+rVV10": -3.95, "optB88-vdW": -3.27, "RPBE": -0.67}}, "rise_from_the_clean_face_eV": {"rev-vdW-DF2": 0.07, "r²SCAN+rVV10": 0.06, "optB88-vdW": -0.03, "RPBE": 0.45, "range": "0.48 eV, 315% of their mean size (0.10 eV without RPBE)", "signs": "too near zero to tell"}, "entrance": "PET-MAD pressed the molecule through the layer onto the slab and lifted it off in several ways, and DFT relaxed only the highest point of the lowest one or two, with the height of its centre held and springs that keep its bonds from stretching far, which can raise it. A point whose layer then moved by over 0.8 Å is passed over, so the easiest way in may be lower. It lay 2.8 Å from the slab, and at -0.62 eV against the free molecule in rev-vdW-DF2. So no clear barrier over the gas was seen, but the potential may hide one further in. The layer moved by up to 0.3 Å in that relaxation, so a point further in may lie higher.", "in_rev-vdW-DF2": {"bonded": "Rh to 3 Rh; C to 1 Rh (×4); O to 1 Rh", "bonded_on_the_clean_face": "Rh to 3 Rh; C to 1 Rh (×4); O to 1 Rh", "bonds_to_the_slab_Å": {"Rh1–Rh(s)": [2.5, 2.68, 2.78], "C8–Rh(s)": [2.22], "C10–Rh(s)": [2.31], "O15–Rh(s)": [2.27], "C16–Rh(s)": [1.96], "C18–Rh(s)": [1.93]}, "own_bonds_Å": {"C2–C6": 1.5, "Rh1–O7": 2.08, "C6–O7": 1.27, "C6–C8": 1.46, "C8–C10": 1.44, "C10–C11": 1.51, "Rh1–O15": 2.19, "C10–O15": 1.33, "Rh1–C16": 2.03, "C16–O17": 1.18, "Rh1–C18": 2.01, "C18–O19": 1.18}, "bader_charge_e": -0.51, "bader_charges_e": {"Rh1": 0.61, "C2": -0.0, "C6": 0.79, "O7": -1.08, "C8": -0.12, "C10": 0.59, "C11": 0.01, "O15": -1.05, "C16": 0.83, "O17": -1.09, "C18": 0.82, "O19": -1.11}, "work_function_eV": {"the_layer_alone": 4.63, "with_it": 4.47}, "wavenumbers_cm-1": "53 73 90 97 114 119 132 140 161 162 187 206 217 224 230 247 255 289 377 388 403 417 421 436 466 469 500 552 576 653 837 883 919 970 985 996 1009 1154 1190 1282 1334 1338 1382 1398 1411 1416 1428 1476 1779 1797 2874 2921 2932 2997 3020 3043 3046", "to_the_nearest_spectators_Å": ["H9–O(l) 2.04", "H5–O(l) 2.24"], "structure_Å": "Rh1 0.00 0.00 1.94; C2 2.40 3.39 3.23; H3 2.59 3.25 4.31; H4 3.32 3.77 2.77; H5 1.59 4.11 3.10; C6 2.02 2.05 2.65; O7 0.81 1.71 2.81; C8 3.10 1.20 2.17; H9 4.08 1.61 2.42; C10 3.07 -0.24 2.12; C11 4.24 -0.99 2.71; H12 4.02 -1.20 3.77; H13 5.18 -0.42 2.64; H14 4.36 -1.97 2.21; O15 1.96 -0.97 2.03; C16 -1.83 0.86 2.00; O17 -2.47 1.23 2.92; C18 -0.80 -1.84 1.87; O19 -1.16 -2.45 2.82; Rh(s) 0.81 0.73 -0.31; Rh(s) -0.56 -1.71 -0.04; Rh(s) -1.88 0.75 0.04; Rh(s) 3.44 0.68 0.04; Rh(s) 2.14 -1.66 -0.13; O(l) 5.82 2.21 1.55; O(l) 0.51 5.64 1.88"}, "run_times": ["a search for a fragment's layers with the learned potential PET-MAD (226 atoms): 5,466 s on 16 vCPUs (AMD EPYC).", "anneals by molecular dynamics, and relaxations with a learned potential, and not DFT (128 atoms): 128 s on one shared H100.", "relaxations with a learned potential, and not DFT, 2 runs (128 to 147 atoms): 2 s each on one shared H100.", "rev-vdW-DF2 relaxation of a slab in our DFT code, 9 runs (128 to 147 atoms): 183 to 890 s each on 16 vCPUs (AMD EPYC, Intel Xeon).", "rev-vdW-DF2 single point on a slab in our DFT code, with a search for lower electronic states, 5 runs (128 to 147 atoms): 55 to 1,647 s each on 16 vCPUs (AMD EPYC, Intel Xeon).", "a search for a fragment's poses with the learned potential PET-MAD (119 atoms): 940 s on 16 vCPUs (AMD EPYC).", "a search for a fragment's poses among spectators with the learned potential PET-MAD (147 atoms): 1,962 s on 16 vCPUs (Intel Xeon).", "r²SCAN+rVV10 single point on a slab in our DFT code, with a search for lower electronic states, 4 runs (128 to 147 atoms): 415 to 2,183 s each on 16 vCPUs (AMD EPYC, Intel Xeon).", "optB88-vdW single point on a slab in our DFT code, with a search for lower electronic states, 4 runs (128 to 147 atoms): 114 to 748 s each on 16 vCPUs (AMD EPYC, Intel Xeon).", "RPBE single point on a slab in our DFT code, with a search for lower electronic states, 4 runs (128 to 147 atoms): 96 to 342 s each on 16 vCPUs (AMD EPYC, Intel Xeon).", "rev-vdW-DF2 force constants of an adsorbate by finite differences in our DFT code, 4 runs (147 atoms): 990 to 3,215 s each on 16 vCPUs (AMD EPYC, Intel Xeon).", "rev-vdW-DF2 relaxation with a molecule's height held in our DFT code, with the learned potential PET-MAD choosing the steps, 2 runs (147 atoms): 539 to 1,145 s each on 16 vCPUs (AMD EPYC).", "a run of our DFT code that needed more memory, 2 runs (128 to 147 atoms): 457 to 860 s each on 16 vCPUs (AMD EPYC, Intel Xeon).", "rev-vdW-DF2 single point on a slab in our DFT code, with a search for lower electronic states, 2 runs (128 to 147 atoms): 566 to 650 s each on 32 vCPUs (AMD EPYC, Intel Xeon)."]}